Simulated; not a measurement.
{"series": "Interstitials in the middle of the oxide, in a stack of amorphous SiO₂ between TiN(001) electrodes with 1.7 more O per nm², by the element", "what_changes": "the element", "about": "These values are gathered from the members' own records, and the series may have further members that aren't given here. A pair of members is compared in the methods that have both. The methods disagree on it if two put it in opposite orders, each by more than any stated margin, and it's otherwise too close to tell if one is within that margin. Signs are counted likewise. A percentage is null where the mean size is within the margin. Agreement between methods doesn't show that they're right.", "quantities": [{"quantity": "the formation energy at the electrode's Fermi level, with atoms from their elements, in eV", "methods_and_checks": ["Plane-wave PAW DFT, with waves that fade out about a cutoff of 510 eV and end at 561, a shifted 2×2×1 k-mesh and 0.2 eV of Gaussian smearing, extrapolated to none. The meta-GGA r²SCAN relaxed all the atoms, and so did the screened hybrid HSE06 for a defect that was put over 3.5 Å into the oxide. The other values, with the meta-GGA LAK's and the GGA PBEsol's, are single points on r²SCAN's structures. Each functional's last run had a search for lower electronic states, and a free spin unless a note says otherwise. A hybrid gives the oxide the widest gap of these, and is the least suited to the metal. Against 10 measured barriers for electrons, in stacks with stoichiometric interfaces, HSE06 was 1.34 eV off on average (42% of their size), mostly too low. That failed our check, as it did no better between like cases than predicting no change. Against 8 measured barriers for electrons, in stacks with oxidised interfaces, HSE06 was 0.80 eV off on average (25% of their size), mostly too low. That failed our check, as it did no better between like cases than predicting no change. A defect's shift of the barrier had the measured sign in 9 of 9 cases in HSE06, as a median over sites, though 7 of those medians were under 0.1 eV. No formation energy or size of a shift was checked. The cell is neutral, so any charge on the defect comes from the electrodes, whose Fermi level sets it. Every value is for this cell's 8.6 × 10¹³ defects per cm², with no correction to a lone defect. Inside the oxide that density favours smaller charges, lowers a positive defect's levels and raises a negative one's. No value has vibrations or temperature."], "members": [{"member": "H, 8.0 Å from the electrode's outer plane at interface 1, in the amorphous SiO₂", "note": "Its charge state is −1 in HSE06, LAK and r²SCAN. By a continuum model that is good to about a factor of two, with a charge of −1 its periodic copies raise the formation energy by roughly 0.3 eV, against a lone defect's between the same electrodes.", "HSE06": 1.71, "LAK": 1.44, "r²SCAN": 1.66}, {"member": "O, 6.3 Å from the electrode's outer plane at interface 1, in the amorphous SiO₂", "note": "Its charge state is −1 in HSE06, LAK and r²SCAN. By a continuum model that is good to about a factor of two, with a charge of −1 its periodic copies raise the formation energy by roughly 0.2 eV, against a lone defect's between the same electrodes.", "HSE06": 0.66, "LAK": 0.54, "r²SCAN": 0.56}], "agreement": {"margin": 0.05, "all methods": {"on_each_member's_sign": {"agree": 2, "disagree": 0}, "on_each_pair's_order": {"agree": 1, "disagree": 0}}, "LAK against HSE06": {"on_each_member's_sign": {"agree": 2, "disagree": 0}, "on_each_pair's_order": {"agree": 1, "disagree": 0}, "mean_difference": -0.195, "mean_absolute_difference_as_percent_of_the_mean_size": 16.5, "mean_absolute_difference_in_changes_between_members_as_percent_of_their_mean_size": 14.3}, "r²SCAN against HSE06": {"on_each_member's_sign": {"agree": 2, "disagree": 0}, "on_each_pair's_order": {"agree": 1, "disagree": 0}, "mean_difference": -0.075, "mean_absolute_difference_as_percent_of_the_mean_size": 6.3, "mean_absolute_difference_in_changes_between_members_as_percent_of_their_mean_size": 4.8}}}]}